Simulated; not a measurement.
{"step": "hfac* + HI* → Hhfac* + I*", "abbreviations": {"Hhfac": "hexafluoroacetylacetone (enol), C5H2O2F6", "hfac": "hexafluoroacetylacetonate, C5HO2F6"}, "face": "Cu(111)", "about": "Part of a network of reactions for the thermal atomic layer deposition of Cu on itself. The slab was cut from the crystal at rev-vdW-DF2's lattice (a = 3.608 Å), and is 6.2 Å thick, with its lowest 50% of atoms held. In rev-vdW-DF2's tests of this slab with Cl, CO and an adatom, a finer k-mesh than the energies' moved an energy of adsorption by up to 0.02 eV (1.4%), a wider cell (where the site was the same) by 0.03 eV (2.2%), and more held layers by 0.04 eV (3.0%), where the percentages are of those energies' mean size.", "method": "Plane-wave PAW DFT in our DFT code. rev-vdW-DF2 made the structures and vibrations, from starts that learned potentials proposed, and r²SCAN+rVV10, optB88-vdW and RPBE are single points on those structures. optB88-vdW is close kin to rev-vdW-DF2, so their agreement shows little, and RPBE has no dispersion, so it binds large fragments too weakly. A star marks what is adsorbed. Each fragment is alone in its cell on a clean face, where a film that grows is crowded and rough. Energies are electronic, with no zero-point energy unless they say so. The slab is Cu100, with its lowest 50 atoms held, in a cell of 1.41 nm² by 25 Å, with a dipole correction. Its k-mesh is 2×2 shifted for structures and 3×3 shifted for energies, which are extrapolated from a Gaussian smearing of 0.2 eV. Each energy had a search for lower electronic states. rev-vdW-DF2's also tested for a magnet, and the other methods have spin only where it found one. Wavenumbers are with the slab held still, so by the reduced mass the stretch of a bond to one of its atoms is too low, by up to about half where that atom is much the lighter. Reactants and products are each at their lowest found, and apart, from runs that aren't among those timed here. Atoms count as bonded within 1.22 times the sum of their covalent radii plus 0.1 Å, and hollows of different stacking aren't told apart.", "search": "The learned potential PET-MAD began 36 scans and 80 guesses with the bonds half made, and refined the lowest, which it also tried at 24 other places. Another learned potential climbed from 32 copies of the lowest tops. DFT tried 3 of the lowest paths, and a lower one may exist. Moves between sites and conformers are taken to be faster than the step. One calculator jumped between all these structures, which is the likely cause of any warning on its trajectory's energy.", "known_errors": ["Against 15 barriers of small molecules on Ru, Rh, Ir and NiAl, derived from measurements (three are those of functionals that match molecular beams, one of them RPBE), the mean absolute error was 0.41 eV (46% of the mean size) in rev-vdW-DF2, 0.50 (55%) in r²SCAN+rVV10, 0.35 (39%) in optB88-vdW and 0.16 (18%) in RPBE. On average rev-vdW-DF2 put the 7 from the gas 0.56 eV (77%) too low, the 5 splittings on the surface 0.29 eV (31%) too low and the 3 recombinations 0.28 eV (22%) too high. In rev-vdW-DF2, 29 differences between them of over 0.2 eV (0.87 on average) were 58% off, and 86% had the right sign. So rev-vdW-DF2 missed our pass mark (0.2 eV and 25%, with differences under 50% off and 85% right in sign). RPBE met it. Trends between faces are barely tested. No measured case had a halogen, a precursor or a large ligand, or was on Mo or a silicide.", "A random 162 steps were searched again on PET-MAD alone, about three times as hard and from another seed. In rev-vdW-DF2 its top was over 0.1 eV lower (about 14% of a typical barrier) in 24, and that much higher in 11. Only 10 of the lower ones were converged saddles that lead to the products, and those were at most 0.5 eV lower.", "As a test of the program alone, VASP made r²SCAN+rVV10 single points on the same structures for 1099 steps of smaller fragments without spin. Its barriers differed from our DFT code's by a mean 0.004 eV (0.6% of their mean size), and by at most 0.03."], "outcome": "On the lowest proposed path DFT couldn't converge this step's saddle, so the barrier is only an estimate, which may be too high or too low. The top is no stationary point: DFT relaxed it with its reacting coordinates held where PET-MAD's path was highest, and with springs on any other bond within the adsorbate that was about to part. Its distances from the slab were held too, as a first relaxation slid away from that point or was otherwise unsound. ", "reaction_energy_eV": {"rev-vdW-DF2": -1.49, "r²SCAN+rVV10": -1.39, "optB88-vdW": -1.44, "RPBE": -1.82, "range": "0.43 eV, 28% of their mean size (0.10 eV without RPBE)", "signs": "agree"}, "in_rev-vdW-DF2": {"apart": {"hfac*": "O to 2 Cu (×2)", "HI*": "I to 1 Cu", "I*": "I to 3 Cu", "Hhfac*": "no bond to the slab"}, "at_the_top": {"bonds_to_the_slab_Å": {"O1–Cu(s)": [2.11, 2.12, 2.21], "O6–Cu(s)": [2.1, 2.15], "I15–Cu(s)": [2.83, 2.84]}, "own_bonds_Å": {"O1–C2": 1.29, "C2–C3": 1.39, "C3–C5": 1.4, "C5–O6": 1.28, "C5–C7": 1.53, "C7–F8": 1.36, "C7–F9": 1.34, "C7–F10": 1.36, "C2–C11": 1.52, "C11–F12": 1.34, "C11–F13": 1.35, "C11–F14": 1.36, "I15–H16": 1.64}, "bader_charge_e": -0.87, "bader_charges_e": {"O1": -1.15, "C2": 0.74, "C3": -0.01, "C5": 0.77, "O6": -1.13, "C7": 1.75, "F8": -0.63, "F9": -0.63, "F10": -0.63, "C11": 1.75, "F12": -0.63, "F13": -0.63, "F14": -0.63, "I15": 0.17}, "work_function_eV": {"clean": 5.04, "with_it": 4.54}, "d_band_centre_of_the_bonded_atoms_when_clean_eV": -2.45, "largest_move_of_a_slab_atom_Å": 0.12, "wavenumbers_cm-1": "79i 22i 4i 16 20 29 31 42 51 58 65 81 112 129 135 145 231 243 252 301 327 352 434 441 479 496 553 567 633 668 703 711 787 809 909 1046 1055 1059 1107 1126 1144 1203 1235 1367 1445 1508 2062 3140", "structure_Å": "O1 0.00 0.00 1.51; C2 -0.21 -0.02 2.78; C3 -0.88 -1.03 3.47; H4 -1.14 -0.86 4.52; C5 -1.24 -2.25 2.89; O6 -0.86 -2.69 1.74; C7 -2.18 -3.20 3.63; F8 -1.66 -4.45 3.67; F9 -2.44 -2.81 4.89; F10 -3.37 -3.29 2.97; C11 0.28 1.23 3.49; F12 0.07 1.19 4.82; F13 1.61 1.40 3.28; F14 -0.35 2.33 3.01; I15 1.29 -6.15 2.56; H16 1.05 -4.67 3.22; Cu(s) 0.01 -1.67 0.06; Cu(s) -1.35 0.64 0.00; Cu(s) 1.36 0.66 0.04; Cu(s) -1.33 -3.87 0.08; Cu(s) -0.01 -6.05 0.03; Cu(s) 2.56 -6.03 0.03"}}, "notes": ["Whatever has over nine atoms other than H is in a wider cell than the rest. Each energy is taken against its own cell's clean slab."], "run_times": ["a search for a fragment's poses with the learned potential PET-MAD (114 atoms): 952 s on 16 vCPUs (AMD EPYC).", "a search for a step's saddles with the learned potential PET-MAD (116 atoms): 5,415 s on 16 vCPUs (Intel Xeon).", "rev-vdW-DF2 search for a saddle and its ends in our DFT code, with the learned potential PET-MAD choosing the steps, 3 runs (116 atoms): 726 to 10,617 s each on 16 vCPUs (AMD EPYC, Intel Xeon).", "rev-vdW-DF2 relaxation of a slab in our DFT code (100 atoms): 52 s on 16 vCPUs (AMD EPYC).", "rev-vdW-DF2 single point on a slab in our DFT code, with a search for lower electronic states, 3 runs (100 to 116 atoms): 39 to 1,026 s each on 16 vCPUs (AMD EPYC, Intel Xeon).", "r²SCAN+rVV10 single point on a slab in our DFT code, with a search for lower electronic states, 2 runs (100 to 116 atoms): 264 to 356 s each on 16 vCPUs (AMD EPYC).", "optB88-vdW single point on a slab in our DFT code, with a search for lower electronic states, 2 runs (100 to 116 atoms): 194 to 434 s each on 16 vCPUs (Intel Xeon).", "RPBE single point on a slab in our DFT code, with a search for lower electronic states, 2 runs (100 to 116 atoms): 118 to 173 s each on 16 vCPUs (Intel Xeon).", "searches for saddles and their ends with a learned potential, and not DFT (116 atoms): 59 s on one shared H100.", "rev-vdW-DF2 relaxation of a held top in our DFT code, with the learned potential PET-MAD choosing the steps (116 atoms): 291 s on 16 vCPUs (Intel Xeon).", "rev-vdW-DF2 force constants of an adsorbate by finite differences in our DFT code, 3 runs (116 atoms): 1,618 to 2,413 s each on 16 vCPUs (AMD EPYC, Intel Xeon)."]}